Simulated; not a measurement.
{"formula": "YBiCu2O2Se2", "space_group": "P4mm", "property": "piezoelectric response", "method": {"name": "r²SCAN, from the Berry phases and stresses of strained cells, the Born charges and the vibrations at Γ, at 0 K", "program": "dft", "known_error": "In our tests of r²SCAN on three crystals like wurtzite, d₃₃ was 2 to 20% from the measured one, and a soft crystal's coefficients, or those whose electrons' and atoms' parts largely cancel, can be much further off."}, "notes": ["The coefficients are the independent ones of one domain, in Voigt's notation, with x along a and y in the plane of a and b. e is for a held strain, and d for a free crystal. Both change sign in the inverted crystal.", "The remaining notes are on the crystal's structure and ground state.", "r²SCAN binds monovalent Cu in oxides too weakly against divalent Cu and the metal, by about 0.1 eV for each Cu atom in our test against measurement. So it makes Cu₂O unstable against CuO and Cu, though the real one is stable.", "The ground state's two gaps alone don't show whether spin–orbit coupling has inverted the bands.", "r²SCAN puts Cu's and Ag's filled d levels too high, so such a compound's gap is typically 0.6 to 1.1 eV too narrow, and can close.", "With spin–orbit coupling a gap in r²SCAN is usually too narrow, unless the bands are inverted, so it needn't be nearer the real one than the gap without."], "caution": "Some of these results are doubtful; see the notes after them.", "values": {"largest_longitudinal_e_C_per_m2": 0.57, "largest_longitudinal_d_pC_per_N": 11.0, "largest_shear_d_pC_per_N": 28.6, "size_of_hydrostatic_d_pC_per_N": 0.4, "largest_longitudinal_g_mV_m_per_N": 32.7, "largest_thickness_coupling_k2_percent": 0.7, "largest_shear_thickness_coupling_k2_percent": 5.1, "largest_clamped_film_e31f_C_per_m2": 0.89, "largest_harvesting_figure_GPa": 2.4, "e_C_per_m2": {"e15": -0.81, "e31": 0.23, "e33": -0.14}, "d_pC_per_N": {"d15": -28.6, "d31": 1.8, "d33": -3.3}, "elastic_constants_GPa": {"C11": 172, "C12": 58.9, "C13": 60.0, "C33": 110, "C44": 28.5, "C66": 44.2}}, "structure": {"cell": {"a": 3.89, "c": 8.886}, "sites": [["Y", "1a", 0, 0, 0], ["Bi", "1b", 0.5, 0.5, 0.2677], ["Cu", "2c", 0.5, 0, 0.6434], ["O", "2c", 0.5, 0, 0.13], ["Se", "1a", 0, 0, 0.47], ["Se", "1b", 0.5, 0.5, 0.8236]], "relaxed_in": "r²SCAN", "starting_structure": "a calculated one from the Open Quantum Materials Database"}, "ground_state": {"method": "r²SCAN", "program": "dft", "energy_above_hull_meV_per_atom": 60, "magnetic_order": "none"}, "notes_on_the_results": {"notes": ["The longitudinal e is largest in size along any direction 53° from c, at −0.57 C/m². Of that, +0.16 comes from the electrons with the atoms held, and −0.73 from the atoms' shifts, to which the vibration at 90 cm⁻¹ (37% Cu, 33% Se, 15% Y and 12% Bi, by kinetic energy) gives −0.76.", "A plate's most nearly longitudinal thickness vibration has a coupling k² of up to 0.7%, with the plate's normal along (x, y, z) = (0.48, 0.48, 0.74). Along it, the static permittivity with the cell held is 34.3, and the stiffness against stretching is 124 GPa. A shear thickness vibration's k² is up to 5.1%, with the normal along any direction normal to c. Its motion is along (x, y, z) = (0.00, 0.00, 1.00) if the normal lies along x, with an e of 0.81 C/m² in size and a stiffness at zero field of 28.5 GPa. The static permittivity along that normal is 48.8.", "In a film that its substrate holds in the plane, the transverse coefficient e₃₁,f, which is the charge on its faces for a stretch in the plane, is up to 0.89 C/m² in size, with the film's normal along any direction 51° from c. With that normal, e₃₁,f is +0.89 C/m² for a stretch along (x, y, z) = (−0.63, 0.00, 0.77) if the normal lies between x and z, against +0.46 for one across that. Of the +0.89, −0.16 comes from the electrons with the atoms held, and +1.05 from the atoms' shifts, to which the vibration at 90 cm⁻¹ (37% Cu, 33% Se, 15% Y and 12% Bi, by kinetic energy) gives +1.13. The harvesting figure e₃₁,f²/ε is up to 2.4 GPa, with the normal along any direction 44° from c, where e₃₁,f is 0.87 C/m² in size and the film's relative permittivity is 35.3.", "In size, the largest longitudinal d is 11.0 pC/N, along any direction 52° from c. The largest voltage coefficient g of a plate with electrodes on its faces, which is d over the free crystal's permittivity, both along its normal, is 32.7 mV m/N, along any direction 42° from c. The largest shear coefficient of any cut is 28.6 pC/N in size, with the field along any direction normal to c, and the shear in a plane that contains the field. The hydrostatic coefficient, which is the polarisation that an equal pressure on all sides gives, is 0.4 pC/N in size. For a field along the polar axis, in whichever sense gives the larger result, the least of the three principal strain coefficients is −1.8 pC/N.", "Spin–orbit coupling may invert the bands, and these values, which leave it out, could then be far off."]}, "run_times": {"this_property": ["r²SCAN DFPT Γ-point phonons, permittivity and Born charges with their ground state (8 atoms, 192 k-points, 605-point k-mesh for the density and further k-points of its own for the field's response): 79 s on 16 vCPUs (Intel Xeon).", "r²SCAN single point with Berry-phase polarisation, 3 runs (8 atoms, 720 k-points): 32 to 50 s each on 4 vCPUs (Intel Xeon), summing to 2.1 min.", "r²SCAN single point with Berry-phase polarisation, 2 runs (8 atoms, 720 k-points): 26 to 29 s each on 16 vCPUs (Intel Xeon).", "Together these used 44 vCPU-minutes."]}}